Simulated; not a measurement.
{"formula": "C28H28CdCl2N8", "space_group": "P-1", "property": "refractive index and optical absorption", "method": {"name": "r²SCAN+rVV10 by independent particles, moved to HSE06's gap, without excitons, local fields, phonons or spin–orbit coupling", "program": "dft", "known_error": "In our tests on 54 crystals with direct gaps over 1.2 eV, it missed the refractive index measured below the gap by 3% on average, while Abbe numbers were about a quarter too high, and absorption near the edge was often only half the measured."}, "notes": ["Local fields would lower the index and the absorption most for light polarised perpendicular to its chains.", "The onsets rest on HSE06's gap, which is too narrow in such halides, and leave out excitons, which lower a real edge and so take back part of that error. In our tests on five, that gap lay from 1.5 eV under the measured edge of absorption to 0.3 above it.", "Coordinates of k are in the reciprocal axes of the conventional cell.", "The remaining notes are on the crystal's structure and ground state.", "The gap in r²SCAN+rVV10 is typically 20 to 30% too narrow, by our tests."], "structure": {"cell": {"a": 7.772, "b": 8.842, "c": 11.107, "alpha": 110.57, "beta": 91.05, "gamma": 108.95}, "sites": [["Cd", "1a", 0, 0, 0], ["C", "2i", 0.01, 0.2075, 0.3149], ["C", "2i", 0.0433, 0.3039, 0.8645], ["C", "2i", 0.0568, 0.6064, 0.1618], ["C", "2i", 0.0773, 0.708, 0.5937], ["C", "2i", 0.2231, 0.7877, 0.7898], ["C", "2i", 0.2338, 0.8125, 0.1052], ["C", "2i", 0.3019, 0.0668, 0.5174], ["C", "2i", 0.3591, 0.6266, 0.6073], ["C", "2i", 0.369, 0.14, 0.6499], ["C", "2i", 0.3919, 0.6319, 0.3838], ["C", "2i", 0.3928, 0.635, 0.1591], ["C", "2i", 0.3914, 0.1415, 0.4342], ["C", "2i", 0.4563, 0.7058, 0.5165], ["C", "2i", 0.4757, 0.71, 0.3002], ["N", "2i", 0.0686, 0.8248, 0.1003], ["N", "2i", 0.0818, 0.8412, 0.8068], ["N", "2i", 0.2243, 0.7048, 0.6621], ["N", "2i", 0.2324, 0.6818, 0.1413], ["H", "2i", 0.0189, 0.4938, 0.1868], ["H", "2i", 0.0519, 0.6538, 0.489], ["H", "2i", 0.1313, 0.1783, 0.3284], ["H", "2i", 0.1879, 0.3256, 0.8631], ["H", "2i", 0.1812, 0.9501, 0.4787], ["H", "2i", 0.2752, 0.5112, 0.3444], ["H", "2i", 0.2879, 0.4876, 0.5564], ["H", "2i", 0.3011, 0.0799, 0.7147], ["H", "2i", 0.3282, 0.8058, 0.8639], ["H", "2i", 0.3561, 0.8953, 0.0846], ["H", "2i", 0.3438, 0.0816, 0.3302], ["H", "2i", 0.3482, 0.4941, 0.1209], ["H", "2i", 0.4552, 0.648, 0.6897], ["H", "2i", 0.4906, 0.6837, 0.1003], ["Cl", "2i", 0.3513, 0.1978, 0.0726]], "relaxed_in": "r²SCAN+rVV10", "starting_structure": "a measured one from the Crystallography Open Database"}, "values": {"refractive_index_at_long_wavelengths": 1.74, "electronic_permittivity": 3.04, "refractive_index_at_589_nm": 1.78, "refractive_index_at_589_nm_by_polarisation": {"at 27° from b": 1.71, "at 32° from a": 1.8, "at 5° from c": 1.82}, "birefringence_at_long_wavelengths": 0.102, "birefringence_at_589_nm": 0.115, "abbe_number": 30, "onset_of_direct_absorption_at_1_per_μm_eV": 4.96, "onset_above_band_gap_eV": 0.07, "onset_of_direct_absorption_at_10_per_μm_eV": 5.38, "direct_absorption_at_589_nm_per_μm": 0, "efficiency_of_an_ideal_solar_cell_0.5_μm_thick_by_direct_absorption_percent": 0.0}, "ground_state": {"method": "r²SCAN+rVV10", "program": "dft", "energy_above_hull_meV_per_atom": 188, "magnetic_order": "none"}, "notes_on_the_results": {"notes": ["Every transition is moved up by 0.84 eV, which makes the least direct gap 4.90 eV, as in HSE06. That is also its band gap, to within 0.02 eV.", "The transition across r²SCAN+rVV10's least direct gap, at the zone-boundary point k = (0, 0.5, −0.5), is forbidden or nearly so: its Kane energy 2|p|²/m is under 0.01 eV. The first transition at that point whose mean Kane energy is 1 eV or more lies 0.70 eV higher.", "Some polarisation reaches 1 per μm at 4.93 eV, and at 5.19 eV all of them do, a spread of 0.26 eV. The first polarisation lies at 44° from c and the last at 48° from b, 58° apart.", "Up to 12 eV, the mean ε₂, smoothed, has peaks of 4.8 at 6.1 eV, 2.5 at 7.0 eV, 2.4 at 7.6 eV and 1.8 at 8.2 eV."]}, "run_times": {"this_property": ["HSE06 single point with band energies (67 atoms, 12 k-points, bands at 6 k-points): 41 s on 32 vCPUs (AMD EPYC).", "r²SCAN+rVV10 single point with independent-particle optics, 2 runs (67 atoms, 30 k-points): 35 s (1 k-point for the optics, 101 empty bands) and 14 min (162 empty bands) on 16 vCPUs (AMD EPYC).", "Together these used 4.3 vCPU-hours."]}}